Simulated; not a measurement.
{"material": "amorphous SiO₂/largely crystalline HfO₂ with an oxide layer of 50% Be and 50% Ho, at 10.9×10¹⁴ cations/cm²", "family": "thinner and thicker dipole layers between amorphous silica and largely crystalline hafnia", "design": {"dopant": "Ho", "codopant": "Be", "share": 50, "cations": 12}, "added_cations_1e14_per_cm2": {"Be": 5.44, "Ho": 5.44}, "method": "Learned potentials made this structure. NEP89 quenched the two films, and PET-MAD relaxed them, and then, with every mass set to 25 u, melted the middle of the stack at 5000 K, held it at 3200 K for 4.5 ps, cooled it to 1400 K in 9 ps and then to 100 K, and relaxed it. r²SCAN in our DFT code at 500 eV (PAW, Γ point, dipole correction) then relaxed it for up to 12 steps, towards 0.12 eV/Å. Atoms tagged 0 stayed where the potentials put them, and those tagged 2 moved as one body. The undoped stacks' and crystalline oxides' values were calculated beforehand in our DFT code, with the same PAW files. A threshold shift is the vacuum step of a blank, which is the same stack with a layer of HfO₂, less this stack's. The learned potential is poor for open 4f shells, so it melted Y in place of Ho, and only the DFT relaxation tells the two apart. There Ho is trivalent, with its 4f electrons held in the core, so their levels are left out of the gap. The blank's layer has as many cations as this one. What HSE06 adds to the blank is taken from a blank with eight. No cell was tested for whether bonds still join the silica to the hafnia.", "check_against_measurements": "At this dose the method failed its check. With La, Al and Y, mean shifts from the blank were 0.37 V off, where predicting no shift gives 0.29, though the three came out in the measured order. From the stack with no layer, which wasn't the check's zero, they were 0.20 V off. The measured values were interpolated or scaled from other doses, and the other elements and quantities are unchecked at this one. No measured shift was compared for Be. No measured shift was compared for Ho.", "limits": "There is no silicon channel, gate metal or fixed charge, and the layer was put at the interface by hand. The potentials have no explicit long-range electrostatics. PET-MAD's energies favour large dipoles more than r²SCAN's do, so it probably exaggerates differences between layers. The slab's free faces can set its gap. The melt's height is fixed by an assumed volume for each oxide, which the added thickness mostly repeats.", "note": "This is one small glass. Its step scatters from glass to glass by 0.6 to 1.2 V, depending on the layer, so only the mean of many is a prediction. A state's shares are as our DFT code divides it among the atoms, and another division would give other shares.", "caution": "Some of these results are doubtful; see the notes after them.", "zero_of_the_shifts": "The blank only adds HfO₂ to HfO₂, which should shift nothing, yet its vacuum step lies 0.41 ± 0.05 V from that of the stack with no layer, for an unknown cause. So the zero of these shifts is unsure by about that much, and those from the blank were mostly more negative than the measured ones. This layer's mean shift is negative from the blank and positive from the stack with no layer, so the calculation doesn't show which way it moves a threshold.", "threshold_shift_of_all_cells_V": {"mean": -0.375, "standard_error": 0.075, "cells": 128, "mean_from_the_stack_with_no_layer": 0.035}, "r2SCAN": {"vacuum_step_hafnia_less_silica_eV": -1.805, "slab_gap_eV": 3.646, "highest_filled_state_shares": {"Si": 0.05, "O": 0.94, "Hf": 0.0, "Be": 0.01, "Ho": 0.0}, "lowest_empty_state_shares": {"Si": 0.0, "O": 0.42, "Hf": 0.57, "Be": 0.0, "Ho": 0.0}, "threshold_shift_V": 0.351, "largest_force_left_eV_per_angstrom": 0.402, "dopants": {"Be": {"effective_coordination_number": 3.3, "oxygen_bond_angstrom": 1.575, "share_of_its_oxygens_on_Si": 0.67, "share_of_its_oxygens_on_Hf": 0.33}, "Ho": {"effective_coordination_number": 5.88, "oxygen_bond_angstrom": 2.268, "share_of_its_oxygens_on_Si": 0.37, "share_of_its_oxygens_on_Hf": 0.63}}, "Si_O_Si_bridges": 41, "oxygens_on_one_Si": 14, "O_O_bonds": 0}, "structure_from_the_learned_potentials": {"cell_angstrom": [10.5, 10.5, 29.0], "elements": "Si O O O O Si O Si O O O O O O O O Si O O O O Si Si O Si Si Si Si O O O O O O O O O Si O O O Si Si O O O Si O Si Si Si Si O O Si O O O O O O O Si Si O O Si Si O Si O O O O O O O Hf O O O O O O Hf Hf Hf Hf Hf Hf Hf O O Hf Hf Hf Hf Hf Hf Hf Hf Hf Hf O O O O O Hf O O O Hf O O Hf O O O O O O O O O O O O O Hf O O Hf O O O O O Hf O O O O O Be O O O O Be O Be Ho O Ho O Ho O O O Ho O Be O O O Be Ho Ho O Be", "tags": "000001100110010111111111100010001000000110111110011101001001010011111110221112121112121112222121111112212212211121221112221222122211222211122112111111111111111111111111111", "positions_angstrom": [[9.438, 1.567, 7.206], [3.667, 6.087, 7.366], [10.252, 8.343, 5.586], [7.912, 2.169, 7.359], [0.241, 3.894, 8.488], [1.052, 7.146, 11.198], [3.854, 3.739, 10.651], [0.986, 3.529, 7.114], [6.335, 0.138, 7.121], [1.761, 3.494, 12.356], [6.757, 10.275, 10.309], [3.45, 8.221, 8.889], [4.907, 9.695, 5.229], [1.751, 2.204, 10.12], [9.073, 8.654, 8.085], [1.861, 5.337, 14.382], [0.809, 6.591, 14.258], [7.043, 5.849, 11.458], [1.006, 5.735, 10.339], [4.17, 9.986, 10.588], [2.505, 7.877, 11.358], [6.342, 7.001, 10.575], [0.012, 9.294, 14.961], [0.471, 6.784, 12.683], [10.268, 5.013, 9.53], [6.342, 1.71, 7.476], [2.511, 9.424, 8.299], [1.383, 8.343, 5.789], [9.038, 8.556, 15.161], [2.467, 2.821, 7.236], [5.47, 8.047, 7.169], [5.261, 2.635, 6.66], [6.604, 3.488, 10.744], [9.355, 0.16, 6.426], [1.267, 4.969, 6.44], [10.402, 2.577, 6.35], [9.43, 6.233, 8.826], [3.481, 10.419, 5.641], [10.253, 1.352, 8.6], [1.637, 10.204, 9.396], [5.553, 6.536, 9.245], [2.72, 5.62, 6.119], [5.401, 0.568, 10.274], [9.156, 4.324, 10.482], [5.562, 1.577, 8.975], [5.286, 7.797, 11.488], [1.508, 3.699, 13.878], [7.583, 8.795, 5.841], [6.082, 9.27, 6.306], [5.123, 3.19, 11.395], [3.916, 8.747, 11.65], [9.211, 7.724, 9.372], [2.229, 6.995, 5.355], [10.322, 0.71, 11.182], [9.071, 9.065, 6.497], [2.196, 9.582, 5.07], [0.139, 10.103, 13.57], [1.453, 8.596, 7.395], [3.56, 4.339, 5.453], [7.739, 7.912, 10.204], [3.37, 10.364, 7.281], [10.409, 8.061, 10.422], [4.518, 7.212, 8.178], [3.714, 2.834, 6.14], [8.472, 9.603, 12.233], [10.089, 6.152, 15.223], [9.554, 0.231, 12.529], [7.803, 4.385, 11.339], [5.095, 3.536, 12.989], [0.754, 1.025, 9.858], [5.111, 1.537, 11.588], [3.457, 1.497, 5.21], [0.413, 9.885, 21.903], [3.917, 2.111, 22.111], [8.903, 6.062, 19.824], [9.674, 0.833, 19.694], [5.498, 8.183, 16.42], [7.416, 0.638, 23.492], [2.647, 6.951, 16.578], [7.412, 9.884, 21.905], [0.609, 8.189, 18.426], [3.152, 3.025, 17.946], [1.881, 3.4, 20.257], [5.664, 7.045, 23.923], [7.4, 4.343, 19.556], [3.915, 0.637, 23.49], [0.385, 2.393, 19.064], [7.51, 0.663, 19.961], [2.436, 7.554, 18.401], [2.164, 8.476, 22.387], [9.165, 3.229, 22.407], [9.163, 4.603, 23.876], [2.166, 1.788, 23.927], [7.624, 7.728, 19.451], [5.665, 8.475, 22.387], [0.463, 9.693, 19.743], [3.235, 1.007, 17.369], [6.632, 2.248, 16.824], [6.159, 6.316, 17.0], [3.683, 4.3, 19.525], [4.346, 9.824, 19.877], [7.414, 5.895, 23.502], [3.914, 5.896, 23.501], [5.546, 0.772, 20.305], [9.164, 7.044, 23.922], [5.663, 9.85, 23.854], [6.456, 6.104, 19.159], [2.162, 4.603, 23.876], [5.666, 3.227, 22.408], [0.238, 4.455, 18.222], [3.333, 0.286, 15.556], [2.335, 8.842, 20.292], [0.414, 5.894, 23.5], [7.363, 9.747, 18.655], [3.912, 4.635, 21.922], [0.415, 0.638, 23.49], [5.656, 8.434, 20.253], [10.367, 2.248, 17.156], [5.181, 1.029, 17.587], [0.413, 4.636, 21.921], [5.664, 4.603, 23.876], [7.415, 4.637, 21.921], [9.224, 8.694, 20.338], [0.415, 2.113, 22.112], [9.167, 9.848, 23.855], [2.163, 7.044, 23.921], [7.401, 2.275, 18.82], [3.915, 7.359, 22.106], [0.413, 7.358, 22.104], [9.165, 8.474, 22.388], [7.321, 4.317, 17.449], [5.542, 3.694, 20.207], [2.166, 3.227, 22.407], [9.165, 1.787, 23.929], [7.414, 7.358, 22.104], [7.416, 2.113, 22.113], [9.37, 3.51, 20.25], [7.602, 6.084, 15.435], [0.228, 5.323, 19.969], [5.667, 1.788, 23.93], [2.166, 9.85, 23.856], [7.837, 7.522, 17.507], [1.69, 0.756, 18.913], [3.91, 9.884, 21.902], [7.864, 1.372, 14.736], [8.828, 1.447, 13.409], [3.486, 9.403, 18.038], [5.2, 3.158, 15.742], [3.903, 9.201, 13.198], [2.43, 3.22, 10.996], [8.186, 4.051, 12.856], [8.802, 7.016, 15.355], [6.443, 4.572, 14.305], [2.193, 5.971, 19.672], [3.366, 4.66, 16.166], [2.586, 2.944, 14.833], [3.624, 8.568, 15.328], [1.204, 8.118, 14.775], [6.366, 0.855, 14.964], [0.286, 10.258, 16.209], [9.479, 4.241, 16.342], [8.352, 0.87, 16.292], [7.652, 9.394, 11.036], [4.985, 5.801, 15.375], [7.942, 3.03, 15.144], [4.314, 5.477, 18.044], [9.881, 0.938, 16.551], [4.461, 1.612, 14.104], [7.27, 9.43, 16.444], [10.447, 3.494, 14.358], [9.039, 3.023, 13.714]]}, "structure_after_r2SCAN": {"cell_angstrom": [10.5, 10.5, 29.0], "elements": "Si O O O O Si O Si O O O O O O O O Si O O O O Si Si O Si Si Si Si O O O O O O O O O Si O O O Si Si O O O Si O Si Si Si Si O O Si O O O O O O O Si Si O O Si Si O Si O O O O O O O Hf O O O O O O Hf Hf Hf Hf Hf Hf Hf O O Hf Hf Hf Hf Hf Hf Hf Hf Hf Hf O O O O O Hf O O O Hf O O Hf O O O O O O O O O O O O O Hf O O Hf O O O O O Hf O O O O O Be O O O O Be O Be Ho O Ho O Ho O O O Ho O Be O O O Be Ho Ho O Be", "tags": "000001100110010111111111100010001000000110111110011101001001010011111110221112121112121112222121111112212212211121221112221222122211222211122112111111111111111111111111111", "positions_angstrom": [[9.438, 1.567, 7.206], [3.667, 6.087, 7.366], [10.252, 8.343, 5.586], [7.912, 2.169, 7.359], [0.241, 3.894, 8.488], [1.111, 7.198, 11.169], [3.985, 3.808, 10.462], [0.986, 3.529, 7.114], [6.335, 0.138, 7.121], [1.961, 3.646, 12.202], [6.837, 10.363, 10.482], [3.45, 8.221, 8.889], [4.907, 9.695, 5.229], [1.846, 2.263, 10.01], [9.073, 8.654, 8.085], [2.034, 5.481, 14.248], [0.974, 6.744, 14.218], [7.104, 5.86, 11.377], [1.073, 5.792, 10.293], [4.239, 10.026, 10.542], [2.562, 7.928, 11.339], [6.392, 7.035, 10.534], [0.288, 9.446, 14.908], [0.524, 6.864, 12.658], [10.334, 5.05, 9.506], [6.342, 1.71, 7.476], [2.511, 9.424, 8.299], [1.383, 8.343, 5.789], [9.33, 8.711, 15.018], [2.467, 2.821, 7.236], [5.47, 8.047, 7.169], [5.261, 2.635, 6.66], [6.723, 3.494, 10.613], [9.355, 0.16, 6.426], [1.267, 4.969, 6.44], [10.402, 2.577, 6.35], [9.43, 6.233, 8.826], [3.481, 10.419, 5.641], [10.253, 1.352, 8.6], [1.674, 10.227, 9.394], [5.594, 6.554, 9.217], [2.72, 5.62, 6.119], [5.466, 0.605, 10.302], [9.264, 4.328, 10.458], [5.618, 1.571, 8.984], [5.336, 7.824, 11.439], [1.707, 3.854, 13.723], [7.583, 8.795, 5.841], [6.082, 9.27, 6.306], [5.228, 3.289, 11.267], [3.984, 8.788, 11.606], [9.244, 7.734, 9.366], [2.229, 6.995, 5.355], [10.463, 0.799, 11.148], [9.071, 9.065, 6.497], [2.196, 9.582, 5.07], [0.359, 10.385, 13.597], [1.453, 8.596, 7.395], [3.56, 4.339, 5.453], [7.787, 7.97, 10.219], [3.37, 10.364, 7.281], [10.462, 8.092, 10.379], [4.518, 7.212, 8.178], [3.714, 2.834, 6.14], [8.706, 9.646, 12.234], [10.364, 6.345, 15.316], [9.734, 0.336, 12.497], [7.884, 4.413, 11.243], [5.265, 3.733, 12.835], [0.835, 1.084, 9.8], [5.138, 1.64, 11.565], [3.457, 1.497, 5.21], [0.845, 10.174, 21.495], [4.349, 2.4, 21.703], [9.218, 6.345, 19.498], [10.135, 1.046, 19.334], [5.816, 8.365, 16.168], [7.848, 0.927, 23.084], [2.893, 7.118, 16.337], [7.844, 10.173, 21.497], [1.046, 7.882, 18.516], [3.429, 3.346, 17.627], [2.366, 3.553, 19.929], [6.096, 7.334, 23.515], [7.793, 4.587, 19.244], [4.347, 0.926, 23.082], [0.793, 2.695, 18.812], [8.021, 0.797, 19.604], [3.019, 7.617, 18.205], [2.596, 8.765, 21.98], [9.597, 3.518, 21.999], [9.595, 4.892, 23.468], [2.598, 2.077, 23.519], [7.972, 7.964, 19.059], [6.097, 8.764, 21.979], [0.902, 9.838, 19.335], [3.424, 1.354, 17.073], [6.87, 2.4, 16.666], [6.44, 6.499, 16.701], [4.068, 4.554, 19.27], [4.813, 10.236, 19.403], [7.846, 6.184, 23.094], [4.346, 6.184, 23.093], [6.102, 0.999, 20.089], [9.596, 7.333, 23.514], [6.095, 10.138, 23.446], [6.806, 6.358, 18.835], [2.594, 4.892, 23.468], [6.097, 3.516, 22.0], [0.658, 4.741, 17.909], [3.575, 0.533, 15.309], [2.779, 9.136, 19.902], [0.846, 6.183, 23.092], [7.676, 9.966, 18.216], [4.344, 4.924, 21.514], [0.847, 0.927, 23.082], [6.027, 8.735, 19.828], [10.759, 2.446, 16.903], [5.305, 1.195, 17.623], [0.845, 4.925, 21.513], [6.096, 4.892, 23.468], [7.847, 4.926, 21.513], [9.552, 9.042, 19.91], [0.847, 2.402, 21.704], [9.599, 10.137, 23.447], [2.595, 7.333, 23.513], [7.826, 2.464, 18.522], [4.346, 7.648, 21.698], [0.845, 7.647, 21.696], [9.597, 8.763, 21.98], [7.542, 4.496, 17.183], [5.959, 3.931, 19.838], [2.598, 3.516, 21.999], [9.597, 2.076, 23.521], [7.846, 7.647, 21.696], [7.848, 2.402, 21.705], [9.778, 3.802, 19.867], [7.87, 6.206, 15.192], [0.629, 5.802, 19.546], [6.099, 2.076, 23.522], [2.597, 10.139, 23.448], [8.284, 7.666, 17.1], [2.094, 0.98, 18.614], [4.342, 10.172, 21.494], [8.122, 1.537, 14.636], [8.968, 1.579, 13.276], [3.761, 9.523, 17.618], [5.416, 3.265, 15.6], [4.034, 9.263, 13.131], [2.568, 3.293, 10.835], [8.306, 4.106, 12.748], [9.016, 7.207, 15.573], [6.677, 4.673, 14.174], [2.711, 6.134, 19.584], [3.573, 4.898, 15.948], [2.804, 3.118, 14.678], [3.843, 8.838, 15.272], [1.448, 8.284, 14.618], [6.611, 0.994, 14.904], [0.585, 10.305, 16.261], [9.747, 4.372, 16.137], [8.706, 1.019, 16.087], [7.785, 9.444, 11.096], [5.243, 5.924, 15.181], [8.157, 3.155, 15.029], [4.561, 5.858, 17.81], [10.211, 1.092, 16.442], [4.695, 1.807, 13.943], [7.565, 9.626, 16.052], [10.633, 3.654, 14.173], [9.232, 3.139, 13.557]]}, "notes_on_the_results": {"known_limit": "Where our DFT code holds a lanthanide's 4f shell in the core, it uses pslibrary's PAW files with an added f projector. That projector was set by agreement with VASP, so a repeat in VASP isn't wholly independent. "}, "run_times": ["melt and quench of 2 cells with the learned potential PET-MAD, 64 runs (171 atoms): 2,297 to 5,352 s each on 4 vCPUs (AMD EPYC, Intel Xeon).", "r²SCAN relaxation in our DFT code, 128 runs (171 atoms): 134 to 730 s each on 16 vCPUs (AMD EPYC, Intel Xeon).", "HSE06 single point in our DFT code, 4 runs (171 atoms): 404 to 484 s each on 16 vCPUs (AMD EPYC)."]}